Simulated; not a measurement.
{"subject": "A step of wet etching: the Ge–Si bond of GeH(SiH₃)F–SiH₃, attacked in water by OH⁻, with 3 further water molecules", "context": "The cluster is a free molecule that stands for one site of SiGe, with no lattice to hold it. The etchant is met in TMAH, KOH and ammonia baths. Clusters and etchants are crossed systematically, so this needn't be a workable etch, and one step's rate isn't a film's etch rate.", "cluster_smiles": "[F][GeH:1]([SiH3])[SiH3:2]", "etchant_smiles": "[OH-:3]", "numbered_atoms": "1 is the centre, 2 leaves it, and 3 or an atom like it attacks. Protons on N, O, S and halogens are free to move, so the names are of the starting forms.", "total_charge": -1, "method": {"search": "A learned potential (OrbMol-v2), with a correction for the solvent that we fitted to DFT, searched at random for the complexes, intermediates and saddles, with protons passing directly or by way of the other molecules. It kept only paths on which the named etchant breaks the named bond, though a water may bind the centre too, and which leave the cluster's other bonds whole. So an attack by another of the molecules, on another bond or on a capping group may be faster. Most of that search ran on a quicker network that we taught to copy the potential, which then refined the lowest. All structures are closed shells, so no path by way of radicals, or of the solid's own electrons and holes, was searched.", "structures_and_vibrations": "B3LYP-D4 in PySCF, in a C-PCM continuum of water with SMD's radii (but at least 2 Å for metals), then converged the lowest candidates, followed each saddle downhill to both its ends by relaxations in short steps, and gave the vibrations, by differences of its forces. Its basis is def2-SVP on H to F, and def2-TZVP on heavier atoms without the main groups' f functions, with diffuse functions on N, chalcogens and halogens. Every structure, vibration and energy here is from DFT or beyond. ", "energies": "Final energies are single points by PySCF, in the def2-TZVPD basis with density fitting, in SMD's continuum of water at 25 °C, with SMD18's radii for Br and I and at least 2 Å for each metal. Elements past Kr have def2's scalar-relativistic core potentials, and there is no other relativity, no spin–orbit coupling and no counterpoise correction. The second continuum is C-PCM, with 1.2 times the van der Waals radii (1.32 Å for H, and at least 2.4 Å for metals) and no surface tensions. The values in a vacuum are on the same structures. There most ions with two or more negative charges don't bind their last electrons, which only the basis holds in. CCSD(T) is a composite estimate of its basis limit in a vacuum, with ωB97M-V's solvation energy added: Hartree–Fock in quadruple zeta, MP2's correlation extrapolated from triple and quadruple zeta (both by PySCF), and Psi4's DLPNO-CCSD(T) less its local MP2 in triple zeta, with its normal cut-offs, but for a tight one on pairs and looser ones on triples. The bases are jun-cc-pV(n+d)Z for H, B to F and Al to Cl, cc-pwCVnZ for the d block, and aug-cc-pwCVnZ less its highest diffuse shell for the heavier p block, with core potentials from Cu on. The d block's outer cores and the heavier p block's d shells are correlated, and other cores are frozen. On 14 small reactions of ours, the local approximation was 0.014 eV (0.6% of their mean size) from canonical CCSD(T) on average, and at most 0.04 eV (3%), and bound every complex a little too weakly.", "charges_and_bond_orders": "Charges, Wiberg's bond orders (both in intrinsic atomic orbitals) and frontier levels are ωB97M-V's in SMD. Atoms are numbered by their lines in that point's own structure, and angles are in degrees.", "free_energies": "A free energy adds to each method's energy the zero-point and thermal terms of a rigid rotor and harmonic oscillator, with Grimme's free-rotor entropy for soft modes, at 1 mol/L. Each state is the lowest arrangement that was found for it, with no symmetry number or entropy of conformers, so values are for one bond. Changes of conformer and of hydrogen bonds, the moves of protons away from an intermediate's centre or within the reactants' and products' complexes, and a metal's uptake of water are all taken to be fast.", "barriers_and_rates": "The barrier is the largest rise in free energy along the path, from the separate reactants, their complex, or any intermediate that is reached before that rise's top. B3LYP-D4, with estimated thermal terms, judges which minima off the path are so reached. But where such a minimum seemed deep enough to raise the barrier, and its way in lay within about 30 kJ/mol of that top, ωB97M-V at 25 °C settles it for all methods. Every method's barrier is along the path that is lowest by ωB97M-V, which needn't be its own lowest. Rates are Eyring's, with no tunnelling or recrossing. The continuum is that of pure water at 25 °C at every temperature, which is a rough stand-in for a hot or concentrated bath, and its own entropy is counted in the energy. Bringing molecules together costs a gas's entropy here, so a barrier from the separate reactants probably grows too fast with temperature, by roughly 15 kJ/mol in 100 K, and these rates give no reliable activation energy."}, "known_errors": "These calculations missed their check against measurements, in every method. On 31 measured rates of molecules in water, ωB97M-V's barriers are 13 kJ/mol (17%) off on average, which is over a hundredfold in rate. It orders 49 of 53 clearly different pairs of molecules' rates rightly, but its differences are about as far off as the measured ones are large. Against 19 etch rates of Si, Ge and their compounds, each taken as one site's barrier, it's 27 kJ/mol (30%) off, and orders only 16 of 21 clear pairs rightly, so it doesn't predict selectivities. Its 22 activation energies are 30 kJ/mol (51%) too low on average. No molecule tested an oxidation, fluoride's attack on Si, or any bond of Si or Ge but Si–O, and nothing tested HfO₂, ZrO₂, a low-k film or any III–V compound but AlN. For bonds of Ge, ωB97M-V rightly makes SiGe slower than Si in TMAH, but with a barrier 40 kJ/mol (46%) too high. That of Ge in H₂O₂ is 57 (83%) too high, which wrongly makes it slower than Si there, though it really etches far faster. Water's own path also runs in such a bath, so a barrier above water's doesn't mean that this etchant slows the step. In our own tests, three new searches in place of the one, with an earlier and less thorough way of following them up, moved 102 barriers by 4 kJ/mol (6%) on average, 13 of them by over 10, and by at most 26. Converging and vibrating the structures again in a triple-zeta basis on every atom moved 21 smaller cases' barriers by 1.2 kJ/mol (1.4%) on average, and by at most 4. The forces leave out the grid's response. Adding it, on a finer grid, moved 34 structures' free energies by 0.3 kJ/mol on average (0.4% of a typical barrier), and by at most 3.", "separate_reactants": {"about": "The zero of every level is the cluster alone at 1 mol/L, and the etchant together with its waters at 1 mol/L, each in the continuum.", "cluster": {"centre": "Ge2", "centre's_charge": 0.55, "centre's_neighbours": [{"atoms": "Ge2–Si4", "group": "SiH₃, which leaves", "length_ang": 2.4, "bond_order": 0.97, "charge": 0.44}, {"atoms": "Ge2–F1", "group": "F", "length_ang": 1.828, "bond_order": 0.58, "charge": -0.61, "hydrogen_bonds_accepted": 0, "angle_from_the_leaving_atom": 104}, {"atoms": "Ge2–Si3", "group": "SiH₃", "length_ang": 2.4, "bond_order": 0.97, "charge": 0.44, "angle_from_the_leaving_atom": 118}, {"atoms": "Ge2–H5", "group": "H", "length_ang": 1.543, "bond_order": 0.94, "charge": -0.08, "angle_from_the_leaving_atom": 113}], "highest_filled_eV": -9.676, "lowest_empty_eV": 0.758}, "etchant_with_its_waters": {"molecules": "OH⁻ + 3 H₂O", "highest_filled_eV": -9.85}}, "mechanism": "associative: the centre takes a new group, and the bond breaks afterwards", "lowest_path_found": [{"point": "the reactants' complex", "molecules": "GeSi₂H₇F + OH⁻ + 3 H₂O", "free_energy_at_25_C_kJ_per_mol": {"ωB97M-V": 32.3, "PBE0-D3(BJ)": 33.9, "r²SCAN-D4": 30.7, "LC-ωPBE-D3(BJ)": 36.8}, "energy_without_thermal_terms_by_ωB97M-V_kJ_per_mol": -29.4, "centre": "Ge2", "centre's_charge": 0.53, "centre's_neighbours": [{"atoms": "Ge2–Si4", "group": "SiH₃, which leaves", "length_ang": 2.401, "bond_order": 0.97, "charge": 0.44}, {"atoms": "Ge2–F1", "group": "F", "length_ang": 1.844, "bond_order": 0.55, "charge": -0.58, "hydrogen_bonds_accepted": 2, "angle_from_the_leaving_atom": 105}, {"atoms": "Ge2–Si3", "group": "SiH₃", "length_ang": 2.402, "bond_order": 0.97, "charge": 0.44, "angle_from_the_leaving_atom": 119}, {"atoms": "Ge2–H9", "group": "H", "length_ang": 1.543, "bond_order": 0.95, "charge": -0.07, "angle_from_the_leaving_atom": 113}]}, {"point": "saddle 1", "what": "Between the two ends of its descents, Ge2–O7 forms, H17 moves from O5 to O6 and H20 moves from O7 to O5.", "unstable_mode_per_cm": "803i", "that_mode_mostly_changes": ["O6–H17", "O5–H17"], "free_energy_at_25_C_kJ_per_mol": {"ωB97M-V": 31.3, "PBE0-D3(BJ)": 33.6, "r²SCAN-D4": 26.1, "LC-ωPBE-D3(BJ)": 33.1}, "energy_without_thermal_terms_by_ωB97M-V_kJ_per_mol": -20.4, "note": "By ωB97M-V, with the thermal terms, it lies under a neighbouring minimum, and so is no barrier from that side.", "centre": "Ge2", "centre's_charge": 0.53, "centre's_neighbours": [{"atoms": "Ge2–Si4", "group": "SiH₃, which leaves", "length_ang": 2.394, "bond_order": 0.97, "charge": 0.42}, {"atoms": "Ge2–F1", "group": "F", "length_ang": 1.882, "bond_order": 0.48, "charge": -0.66, "hydrogen_bonds_accepted": 0, "angle_from_the_leaving_atom": 97}, {"atoms": "Ge2–Si3", "group": "SiH₃", "length_ang": 2.39, "bond_order": 0.97, "charge": 0.44, "angle_from_the_leaving_atom": 120}, {"atoms": "Ge2–O7", "group": "OH₂", "length_ang": 2.512, "bond_order": 0.17, "charge": -0.79, "hydrogen_bonds_accepted": 0, "angle_from_the_leaving_atom": 88}, {"atoms": "Ge2–H9", "group": "H", "length_ang": 1.536, "bond_order": 0.94, "charge": -0.08, "angle_from_the_leaving_atom": 118}], "other_changing_bonds": [{"atoms": "O5–H17", "length_ang": 1.181, "bond_order": 0.47}, {"atoms": "O5–H20", "length_ang": 1.569, "bond_order": 0.18}, {"atoms": "O6–H17", "length_ang": 1.249, "bond_order": 0.4}]}, {"point": "intermediate 1", "what": "an adduct", "molecules": "GeSi₂H₈OF⁻ + 3 H₂O", "free_energy_at_25_C_kJ_per_mol": {"ωB97M-V": -10.9, "PBE0-D3(BJ)": -2.4, "r²SCAN-D4": -8.7, "LC-ωPBE-D3(BJ)": -5.9}, "energy_without_thermal_terms_by_ωB97M-V_kJ_per_mol": -83.0, "centre": "Ge2", "centre's_charge": 0.5, "centre's_neighbours": [{"atoms": "Ge2–Si4", "group": "SiH₃, which leaves", "length_ang": 2.385, "bond_order": 0.97, "charge": 0.43}, {"atoms": "Ge2–F1", "group": "F", "length_ang": 2.285, "bond_order": 0.2, "charge": -0.72, "hydrogen_bonds_accepted": 1, "angle_from_the_leaving_atom": 81}, {"atoms": "Ge2–Si3", "group": "SiH₃", "length_ang": 2.386, "bond_order": 0.97, "charge": 0.41, "angle_from_the_leaving_atom": 118}, {"atoms": "Ge2–O5", "group": "OH", "length_ang": 1.939, "bond_order": 0.56, "charge": -0.9, "hydrogen_bonds_accepted": 1, "angle_from_the_leaving_atom": 103}, {"atoms": "Ge2–H9", "group": "H", "length_ang": 1.536, "bond_order": 0.94, "charge": -0.09, "angle_from_the_leaving_atom": 116}]}, {"point": "saddle 2", "what": "Between the two ends of its descents, Ge2–Si4 breaks.", "unstable_mode_per_cm": "130i", "that_mode_mostly_changes": ["Ge2–Si4"], "free_energy_at_25_C_kJ_per_mol": {"ωB97M-V": 100.0, "PBE0-D3(BJ)": 102.2, "r²SCAN-D4": 101.5, "LC-ωPBE-D3(BJ)": 118.5}, "energy_without_thermal_terms_by_ωB97M-V_kJ_per_mol": 38.2, "centre": "Ge2", "centre's_charge": 0.96, "centre's_neighbours": [{"atoms": "Ge2–Si4", "group": "SiH₃, which leaves", "length_ang": 3.159, "bond_order": 0.27, "charge": -0.2}, {"atoms": "Ge2–F1", "group": "F", "length_ang": 1.822, "bond_order": 0.56, "charge": -0.61, "hydrogen_bonds_accepted": 0, "angle_from_the_leaving_atom": 76}, {"atoms": "Ge2–Si3", "group": "SiH₃", "length_ang": 2.382, "bond_order": 0.94, "charge": 0.42, "angle_from_the_leaving_atom": 77}, {"atoms": "Ge2–O5", "group": "OH", "length_ang": 1.839, "bond_order": 0.7, "charge": -0.81, "hydrogen_bonds_accepted": 2, "angle_from_the_leaving_atom": 80}, {"atoms": "Ge2–H9", "group": "H", "length_ang": 1.556, "bond_order": 0.86, "charge": -0.14, "angle_from_the_leaving_atom": 168}], "other_imaginary_modes_counted_as_real_per_cm": ["16i"]}, {"point": "intermediate 2", "what": "an intermediate with the bond broken and a new group on the centre", "molecules": "GeSiH₅OF + SiH₃⁻ + 3 H₂O", "free_energy_at_25_C_kJ_per_mol": {"ωB97M-V": 77.4, "PBE0-D3(BJ)": 81.3, "r²SCAN-D4": 79.0, "LC-ωPBE-D3(BJ)": 95.5}, "energy_without_thermal_terms_by_ωB97M-V_kJ_per_mol": 12.0, "centre": "Ge2", "centre's_charge": 1.05, "centre's_neighbours": [{"atoms": "Ge2–Si4", "group": "SiH₃, which leaves", "length_ang": 4.166, "bond_order": 0, "charge": -0.25}, {"atoms": "Ge2–F1", "group": "F", "length_ang": 1.825, "bond_order": 0.55, "charge": -0.59, "hydrogen_bonds_accepted": 1, "angle_from_the_leaving_atom": 108}, {"atoms": "Ge2–Si3", "group": "SiH₃", "length_ang": 2.397, "bond_order": 0.94, "charge": 0.42, "angle_from_the_leaving_atom": 66}, {"atoms": "Ge2–O5", "group": "OH", "length_ang": 1.795, "bond_order": 0.81, "charge": -0.85, "hydrogen_bonds_accepted": 1, "angle_from_the_leaving_atom": 49}, {"atoms": "Ge2–H9", "group": "H", "length_ang": 1.534, "bond_order": 0.92, "charge": -0.09, "angle_from_the_leaving_atom": 145}]}, {"point": "saddle 3", "what": "Between the two ends of its descents, H21 moves from O8 to Si4.", "unstable_mode_per_cm": "1073i", "that_mode_mostly_changes": ["O8–H21", "Si4–H21"], "free_energy_at_25_C_kJ_per_mol": {"ωB97M-V": 83.9, "PBE0-D3(BJ)": 83.1, "r²SCAN-D4": 73.1, "LC-ωPBE-D3(BJ)": 97.0}, "energy_without_thermal_terms_by_ωB97M-V_kJ_per_mol": 34.6, "centre": "Ge2", "centre's_charge": 1.04, "centre's_neighbours": [{"atoms": "Ge2–Si4", "group": "SiH₃, which leaves", "length_ang": 4.159, "bond_order": 0, "charge": -0.04}, {"atoms": "Ge2–F1", "group": "F", "length_ang": 1.821, "bond_order": 0.56, "charge": -0.62, "hydrogen_bonds_accepted": 0, "angle_from_the_leaving_atom": 98}, {"atoms": "Ge2–Si3", "group": "SiH₃", "length_ang": 2.395, "bond_order": 0.95, "charge": 0.42, "angle_from_the_leaving_atom": 150}, {"atoms": "Ge2–O8", "group": "OH", "length_ang": 1.775, "bond_order": 0.86, "charge": -0.88, "hydrogen_bonds_accepted": 2, "angle_from_the_leaving_atom": 42}, {"atoms": "Ge2–H9", "group": "H", "length_ang": 1.54, "bond_order": 0.91, "charge": -0.1, "angle_from_the_leaving_atom": 72}], "other_changing_bonds": [{"atoms": "Si4–H21", "length_ang": 1.871, "bond_order": 0.51}, {"atoms": "O8–H21", "length_ang": 1.203, "bond_order": 0.43}], "other_imaginary_modes_counted_as_real_per_cm": ["24i"]}, {"point": "the products' complex", "molecules": "GeSiH₆O₂F⁻ + SiH₄ + 2 H₂O", "free_energy_at_25_C_kJ_per_mol": {"ωB97M-V": -32.1, "PBE0-D3(BJ)": -8.4, "r²SCAN-D4": -24.1, "LC-ωPBE-D3(BJ)": -19.7}, "energy_without_thermal_terms_by_ωB97M-V_kJ_per_mol": -93.7, "centre": "Ge2", "centre's_charge": 1.04, "centre's_neighbours": [{"atoms": "Ge2–Si4", "group": "SiH₄, which leaves", "length_ang": 4.562, "bond_order": 0, "charge": 0.58}, {"atoms": "Ge2–F1", "group": "F", "length_ang": 2.102, "bond_order": 0.28, "charge": -0.69, "hydrogen_bonds_accepted": 1}, {"atoms": "Ge2–Si3", "group": "SiH₃", "length_ang": 2.39, "bond_order": 0.93, "charge": 0.37}, {"atoms": "Ge2–O5", "group": "OH", "length_ang": 1.847, "bond_order": 0.67, "charge": -0.85, "hydrogen_bonds_accepted": 1}, {"atoms": "Ge2–O6", "group": "OH", "length_ang": 1.909, "bond_order": 0.6, "charge": -0.95, "hydrogen_bonds_accepted": 0}, {"atoms": "Ge2–H9", "group": "H", "length_ang": 1.537, "bond_order": 0.9, "charge": -0.13}]}], "barrier": {"at_25_C_kJ_per_mol": {"ωB97M-V": 110.9, "PBE0-D3(BJ)": 104.6, "r²SCAN-D4": 110.2, "LC-ωPBE-D3(BJ)": 124.4, "ωB97M-V in C-PCM": 106.5}, "range_over_the_methods_kJ_per_mol": 19.8, "that_range_as_percent_of_ωB97M-V's_barrier": 18, "by_ωB97M-V_it_runs": "from intermediate 1 to saddle 2", "its_parts_by_ωB97M-V_kJ_per_mol": {"energy_in_a_vacuum": 100.2, "the_continuum": 21.0, "zero_point_energy": -6.5, "thermal_enthalpy": 0.2, "minus_T_times_entropy": -4.0}, "the_same_rise_by_the_structures'_B3LYP-D4_kJ_per_mol": 119.9}, "rates": [{"celsius": 25, "barrier_by_ωB97M-V_kJ_per_mol": 110.9, "log10_of_the_rate_per_second_with_1_mol_per_L_of_etchant": {"ωB97M-V": -6.6, "PBE0-D3(BJ)": -5.5, "r²SCAN-D4": -6.5, "LC-ωPBE-D3(BJ)": -9.0, "ωB97M-V in C-PCM": -5.9}, "log10_of_the_dilute_rate_constant_from_the_separate_reactants_by_ωB97M-V_L_per_mol_s": -4.7}, {"celsius": 80, "barrier_by_ωB97M-V_kJ_per_mol": 110.3, "log10_of_the_rate_per_second_with_1_mol_per_L_of_etchant": {"ωB97M-V": -3.4, "PBE0-D3(BJ)": -3.6, "r²SCAN-D4": -3.5, "LC-ωPBE-D3(BJ)": -6.0, "ωB97M-V in C-PCM": -2.8}}], "net_reaction": {"about": "That bond's reaction with the neutral reagent, between separate molecules in the continuum with no explicit water, each at 1 mol/L but for water, which is pure. Against eight measured equilibria, ωB97M-V's net reactions are 28 kJ/mol (109%) too favourable for the four in which HF replaces a borate's OH, and 6 (47%) off on average for the rest.", "smiles": "O + [F][GeH]([SiH3])[SiH3] >> [OH][GeH]([F])[SiH3] + [SiH4]", "free_energy_at_25_C_kJ_per_mol": {"ωB97M-V": -34.5, "PBE0-D3(BJ)": -19.5, "r²SCAN-D4": -31.5, "LC-ωPBE-D3(BJ)": -25.9, "CCSD(T)": -28.5}, "energy_without_thermal_terms_by_ωB97M-V_kJ_per_mol": -16.6}, "other_saddles_or_held_points": {"about": "These are the structures' own B3LYP-D4 energies, with no thermal terms, above the reactants' complex. None is on the paths above.", "list": [{"between": ["intermediate 2", "a side reaction's product"], "is_a_saddle": true, "energy_kJ_per_mol": 72.3, "changing_bonds_ang": ["Ge–Si 3.78"]}, {"between": ["the products' complex", "an intermediate with the bond broken and a new group on the centre"], "is_a_saddle": true, "energy_kJ_per_mol": 91.6, "changing_bonds_ang": ["Ge–O 2.14", "Si–H 1.90", "O–H 1.19"]}, {"between": ["intermediate 1", "an intermediate with the bond broken and a new group on the centre"], "is_a_saddle": false, "energy_kJ_per_mol": 129.3, "changing_bonds_ang": ["Ge–Si 4.71"]}]}, "starts_in_the_search": 7747, "series": ["Ge(SiH₃)–SiH₃, with H or F on the centre, in which what changes is the number of F groups on the centre", "GeH(SiH₃)F–SiH₃ with each etchant"], "structures_ang": {"the separate cluster": ["F 0.596 1.262 1.835", "Ge -0.312 0.714 0.346", "Si 1.343 0.809 -1.389", "Si -1.182 -1.435 0.966", "H -1.403 1.798 0.210", "H 0.710 0.418 -2.673", "H 1.881 2.188 -1.490", "H 2.442 -0.135 -1.065", "H -2.054 -1.297 2.159", "H -0.053 -2.347 1.273", "H -1.967 -1.975 -0.172"], "the reactants' complex": ["F -0.553 2.097 -0.090", "Ge -0.546 1.301 1.573", "Si 1.759 0.751 1.969", "Si -2.151 -0.479 1.416", "O 1.000 -2.853 -0.510", "O 1.637 1.061 -1.691", "O 0.264 -1.106 -2.287", "O -1.848 0.457 -2.112", "H -1.033 2.472 2.451", "H 2.124 -0.497 1.260", "H 1.917 0.555 3.432", "H 2.619 1.872 1.516", "H -3.440 0.051 0.910", "H -1.643 -1.550 0.531", "H -2.332 -1.008 2.792", "H 1.517 -2.344 0.131", "H 1.139 0.217 -1.943", "H 0.971 1.589 -1.222", "H 0.721 -2.173 -1.217", "H 0.460 -1.392 -3.191", "H -1.525 1.144 -1.505", "H -1.057 -0.166 -2.211"], "saddle 1": ["F 1.608 0.875 -2.254", "Ge 0.352 0.989 -0.858", "Si -0.162 3.320 -0.952", "Si 1.782 0.163 0.875", "O -1.960 -1.326 1.456", "O -0.288 -2.821 0.522", "O -1.478 1.145 0.856", "O 0.681 -2.691 -1.926", "H -0.695 0.032 -1.447", "H 0.791 4.028 -1.847", "H -0.062 3.909 0.408", "H -1.541 3.530 -1.465", "H 1.036 -0.218 2.098", "H 2.558 -1.001 0.378", "H 2.743 1.244 1.227", "H -2.824 -1.634 1.147", "H -1.151 -2.055 1.000", "H 0.422 -2.886 1.176", "H -1.218 1.571 1.686", "H -1.696 0.180 1.104", "H 0.781 -3.614 -2.200", "H 0.319 -2.741 -0.985"], "intermediate 1": ["F 0.435 -2.198 -0.223", "Ge 0.202 -0.228 0.911", "Si 1.541 0.474 -0.935", "Si 1.253 -1.525 2.614", "O -0.156 1.462 1.790", "O -1.405 -1.901 -1.987", "O -1.435 2.696 -0.233", "O -2.435 0.728 -2.014", "H -1.292 -0.498 0.676", "H 2.828 -0.272 -0.937", "H 1.867 1.926 -0.851", "H 0.863 0.236 -2.234", "H 1.477 -0.736 3.858", "H 2.577 -2.012 2.143", "H 0.420 -2.705 2.967", "H -0.942 2.323 0.548", "H -0.668 -2.044 -1.319", "H -0.993 -2.049 -2.850", "H 0.662 1.908 2.056", "H -0.786 3.244 -0.699", "H -2.008 1.321 -1.358", "H -2.004 -0.150 -1.924"], "saddle 2": ["F -2.553 0.682 0.068", "Ge -1.078 0.179 -0.876", "Si -1.444 -1.382 -2.638", "Si -1.944 -2.443 0.657", "O 0.368 -0.040 0.238", "O 0.708 1.960 2.096", "O 3.203 2.749 1.263", "O 2.899 0.742 -0.717", "H -0.699 1.617 -1.334", "H -2.792 -1.975 -2.479", "H -0.393 -2.418 -2.511", "H -1.351 -0.762 -3.994", "H -3.447 -2.513 0.458", "H -1.617 -3.917 0.467", "H -1.917 -2.399 2.179", "H 3.088 1.471 -0.087", "H 0.287 -0.928 0.635", "H 0.549 1.207 1.476", "H 2.307 2.534 1.624", "H 3.125 3.653 0.921", "H 0.681 1.568 2.982", "H 2.020 0.414 -0.429"], "intermediate 2": ["F 2.169 0.998 -0.889", "Ge 0.561 1.384 -1.661", "Si -0.564 2.777 -0.068", "Si -2.417 -0.580 0.491", "O -0.182 -0.236 -1.867", "O 1.369 -2.383 -1.119", "O 2.313 0.284 1.833", "O 0.806 -2.049 1.569", "H 0.995 1.859 -3.053", "H -0.503 2.131 1.261", "H -1.960 2.986 -0.512", "H 0.160 4.074 -0.037", "H -3.193 0.567 1.124", "H -3.574 -1.566 0.368", "H -1.843 -1.145 1.795", "H -0.911 -0.369 -1.160", "H 0.831 -1.632 -1.472", "H 0.980 -3.178 -1.511", "H 1.781 -0.546 1.796", "H 2.315 0.594 0.909", "H 0.988 -2.232 0.615", "H -0.118 -1.740 1.586"], "saddle 3": ["F -2.364 -1.501 -0.569", "Ge -1.143 -1.134 0.732", "Si -2.100 0.691 1.951", "Si 2.150 -2.925 -1.068", "O 0.135 3.386 -0.343", "O 1.608 1.446 1.144", "O -0.124 1.250 -2.039", "O 0.307 -0.638 -0.162", "H -0.936 -2.515 1.382", "H -1.251 0.986 3.130", "H -3.467 0.318 2.392", "H -2.160 1.869 1.053", "H 2.609 -3.917 -0.020", "H 1.618 -3.872 -2.125", "H 3.480 -2.547 -1.687", "H -0.709 3.509 0.117", "H 1.153 2.201 0.715", "H -0.040 2.666 -0.999", "H 0.012 0.515 -1.379", "H -1.001 1.091 -2.416", "H 1.021 -1.540 -0.513", "H 1.204 0.662 0.704"], "the products' complex": ["F 2.519 -0.085 -0.684", "Ge 0.740 -0.276 -1.787", "Si 0.363 -2.066 -0.249", "Si -2.876 0.538 0.872", "O 0.400 1.421 -1.144", "O -0.825 -0.344 -2.878", "O 2.846 0.278 1.860", "O 0.631 2.004 1.550", "H 1.677 -0.299 -3.006", "H 1.479 -3.044 -0.334", "H -0.909 -2.788 -0.522", "H 0.308 -1.527 1.133", "H -2.623 1.964 0.555", "H -2.184 0.171 2.130", "H -4.336 0.320 1.031", "H -2.377 -0.313 -0.234", "H -1.629 -0.462 -2.350", "H -0.441 1.725 -1.520", "H 2.741 0.090 0.885", "H 2.600 -0.548 2.302", "H 0.506 1.807 0.592", "H 1.390 1.433 1.798"]}, "run_times": ["search by a learned potential (OrbMol-v2) plus a model of solvation, 3 runs (11 to 22 atoms): 16 to 1,264 s each on 16 vCPUs (AMD EPYC).", "convergence of saddles, with the descents to their ends, by B3LYP-D4 in C-PCM water, in PySCF, 7 runs (22 atoms): 299 to 1,925 s each on 8 vCPUs (AMD EPYC, Intel Xeon).", "relaxation of the lowest candidates by B3LYP-D4 in C-PCM water, in PySCF, 4 runs (22 atoms): 279 to 344 s each on 8 vCPUs (AMD EPYC, Intel Xeon).", "vibrations by B3LYP-D4 in C-PCM water, in PySCF, 7 runs (22 atoms): 346 to 591 s each on 16 vCPUs (AMD EPYC, Intel Xeon).", "relaxation of the lowest candidates by B3LYP-D4 in C-PCM water, in PySCF, 5 runs (3 to 11 atoms): 15 to 108 s each on 4 vCPUs (AMD EPYC).", "vibrations by B3LYP-D4 in C-PCM water, in PySCF, 5 runs (3 to 11 atoms): 7 to 193 s each on 4 vCPUs (AMD EPYC, Intel Xeon).", "search by a learned potential (OrbMol-v2) plus a model of solvation, 3 runs (3 to 9 atoms): 10 to 29 s each on 4 vCPUs (AMD EPYC).", "def2-TZVPD single points in PySCF, in four functionals in SMD water, and in ωB97M-V also in C-PCM and a vacuum, 12 runs (3 to 22 atoms): 18 to 611 s each on 4 vCPUs (AMD EPYC, Intel Xeon)."]}